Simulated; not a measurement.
{"formula": "Li2PbHfF8", "space_group": "I-4", "property": "band gap", "method": {"name": "HSE06, without phonons or spin–orbit coupling, but for the values that name the coupling", "program": "dft", "known_error": "In our tests on ten halides of Tl or Pb, HSE06 without spin–orbit coupling missed the measured gap by 0.3 eV on average, either way."}, "notes": ["The change that spin–orbit coupling makes to the gap is from HSE06 made self-consistent with it.", "In our tests on five halides of Tl or Pb, HSE06's gap with the coupling was 0.4 to 1.0 eV narrower than the measured one.", "Coordinates of k are in the reciprocal axes of the conventional cell."], "structure": {"cell": {"a": 5.171, "c": 11.134}, "sites": [["Li", "2a", 0, 0, 0], ["Li", "2c", 0, 0.5, 0.25], ["Pb", "2b", 0, 0, 0.5], ["Hf", "2d", 0, 0.5, 0.75], ["F", "8g", 0.1259, 0.2836, 0.9062], ["F", "8g", 0.1866, 0.7885, 0.3104]], "relaxed_in": "r²SCAN", "starting_structure": "a calculated one, made by putting other elements into a structure from the Materials Project or the Crystallography Open Database and relaxing it with the learned potential PET-OMat"}, "values": {"band_gap_eV": 7.31, "gap_type": "indirect", "valence_top_at": "zone-boundary point k = (0, 0, 1)", "conduction_bottom_at": "zone-boundary point k = (0.5, 0, 0.5)", "least_direct_gap_eV": 7.38, "least_direct_gap_at": "zone-boundary point k = (0.5, 0, 0.5)", "band_gap_with_spin_orbit_eV": 6.54, "least_direct_gap_with_spin_orbit_eV": 6.61}, "ground_state": {"method": "r²SCAN", "program": "dft", "energy_above_hull_meV_per_atom": 12, "band_gap_eV": 6.28, "band_gap_with_spin_orbit_eV": 5.55, "magnetic_order": "none"}, "run_times": {"this_property": ["HSE06 single point with band energies, 2 runs (12 atoms, 32 k-points): 7 s (bands at 3 k-points) and 15 s (bands at 4 k-points) on 16 vCPUs.", "HSE06+SOC single point with band energies (12 atoms, 32 k-points, bands at 3 k-points): 65 s on 16 vCPUs (AMD EPYC).", "Together these used 23 vCPU-minutes."]}}